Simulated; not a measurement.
{"formula": "Sr2Ag3GaSn4", "space_group": "P-4m2", "property": "plasma frequency and Fermi velocity", "method": {"name": "r²SCAN", "program": "The DFT code and BoltzTraP2 26.3.1", "known_error": "In our tests on 28 metals, its plasma frequencies missed the measured ones by 13% in the median and were mostly too high, most of all in the magnets Fe and FeSn, at 1.7 and 2.6 times the measured."}, "notes": ["BoltzTraP2 interpolated the bands from 3480 irreducible k-points. The sums over the Fermi surface are at 300 K, without spin–orbit coupling. The plasma frequency is Drude's, unscreened. All electrons are taken to have one mean free path λ, which isn't calculated. Correlations that make electrons heavier are left out.", "The remaining notes are on the crystal's structure and ground state.", "r²SCAN puts grey tin, the reference for Sn, about 0.1 eV per atom too far below white tin, the metal (against the real difference in Mehl et al., arXiv:2010.07168). So a metal's formation energy can be about 0.1 eV too high for each Sn atom, as our fit to measured intermetallics also finds, with a wide scatter. That changes its energy above the hull only where elemental Sn is a competing phase."], "values": {"plasma_frequency_eV": 4.54, "rms_fermi_velocity_1e5_m_per_s": 8.53, "resistivity_times_mean_free_path_1e-16_ohm_m2": 21.7, "lowest_plasma_frequency_eV": 1.72, "highest_plasma_frequency_eV": 5.42, "resistivity_times_mean_free_path_along_best_axis_1e-16_ohm_m2": 15.5, "resistivity_times_mean_free_path_along_worst_axis_1e-16_ohm_m2": 107}, "structure": {"cell": {"a": 4.571, "c": 12.126}, "sites": [["Sr", "2g", 0, 0.5, 0.2482], ["Ag", "1a", 0, 0, 0], ["Ag", "2g", 0, 0.5, 0.6424], ["Ga", "1b", 0.5, 0.5, 0], ["Sn", "1c", 0.5, 0.5, 0.5], ["Sn", "1d", 0, 0, 0.5], ["Sn", "2g", 0, 0.5, 0.8657]], "relaxed_in": "r²SCAN", "starting_structure": "a calculated one from the Alexandria database"}, "ground_state": {"method": "r²SCAN", "program": "dft", "energy_above_hull_meV_per_atom": 12, "magnetic_order": "none"}, "notes_on_the_results": {"notes": ["The plasma frequency is 5.42 eV in the ab plane and 1.72 along c, with a root mean square of 4.54. On their own k-mesh, these sums have 0.27 states per eV and atom at the Fermi level.", "The resistivity times λ is 15.5 × 10⁻¹⁶ Ω m² in the ab plane and 107 along c, with a harmonic mean of 21.7."]}, "run_times": {"this_property": ["r²SCAN single point with band energies (10 atoms, 196 k-points, bands at 40 k-points): 30 s on 4 vCPUs (AMD EPYC).", "r²SCAN single point with band energies, 12 runs (10 atoms, 196 k-points): from 16 s (bands at 92 k-points) to 86 s (bands at 1,350 k-points) on 16 vCPUs (AMD EPYC), summing to 9.1 min.", "BoltzTraP2, band interpolation and Boltzmann transport, 5 runs (10 atoms, 4 bands): from 5 s (40 irreducible k-points) to 15 s (1,350 irreducible k-points) on 4 vCPUs (AMD EPYC), summing to 39 s.", "BoltzTraP2, band interpolation and Boltzmann transport (10 atoms, 4 bands, 3,480 irreducible k-points): 62 s on 32 vCPUs (AMD EPYC).", "Together these used 3.0 vCPU-hours."]}}